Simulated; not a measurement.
{"material": "amorphous Al₄₈Si₂₄B₁₉Zr₉ oxide", "nominal_atomic_percent": {"Al": 18.01, "B": 7.13, "O": 62.48, "Si": 9.01, "Zr": 3.38}, "how_its_cells_were_made": "The learned potential PET-MAD-S 1.6 cooled 6 melts of about 100 atoms (starting temperature 3900 to 4500 K) at 110 to 120 K/ps, with its pressure corrected to DFT's, to 45% of their starting temperature, and then to 300 K in a few ps. VASP, in r²SCAN+rVV10 without spin, then relaxed each glass's atoms and volume at 0 K. Springs kept the hot anions from pairing. So fast a quench leaves more disorder than a real glass has, and the composition may really crystallise or unmix.", "cell": "Number 5 of 6. One cell's values scatter about the glass's.", "atoms_in_the_cell": {"Al": 18, "B": 8, "O": 63, "Si": 9, "Zr": 3}, "structure": {"method": "A learned potential's quench, last relaxed in r²SCAN+rVV10 by our DFT code.", "cubic_cell_side_angstrom": 10.706, "positions_angstrom": {"Al": [[8.73, 1.41, 1.37], [10.13, 6.33, 9.62], [8.76, 0.37, 9.03], [4.99, 6.92, 2.24], [7.2, 8.31, 9.03], [5.17, 7.42, 5.34], [8.64, 7.45, 1.08], [2.67, 8.3, 2.99], [8.03, 7.5, 6.27], [6.69, 4.85, 6.16], [0.68, 0.97, 8.09], [7.19, 5.52, 8.89], [5.81, 1.87, 2.53], [10.62, 9.68, 2.66], [8.78, 5.83, 4.01], [2.46, 5.32, 1.96], [5.41, 9.62, 2.92], [3.77, 10.62, 0.76]], "B": [[10.4, 2.39, 5.84], [0.7, 7.37, 1.14], [8.21, 8.65, 3.46], [2.61, 4.17, 5.88], [6.73, 8.79, 0.87], [0.92, 5.23, 4.45], [7.16, 0.38, 3.87], [1.21, 9.22, 5.16]], "O": [[9.12, 3.14, 0.71], [1.08, 8.41, 2.02], [10.29, 7.54, 0.33], [5.77, 5.36, 2.25], [5.91, 5.15, 10.26], [5.99, 9.83, 1.2], [9.45, 3.17, 6.43], [5.81, 5.41, 7.58], [3.35, 4.2, 1.04], [3.73, 9.49, 2.2], [8.41, 0.59, 10.66], [9.11, 8.76, 2.39], [8.37, 5.99, 10.35], [8.83, 6.04, 2.16], [7.96, 4.02, 8.46], [6.42, 8.41, 6.16], [7.96, 1.39, 7.78], [1.31, 6.21, 1.06], [7.8, 8.66, 10.68], [4.53, 1.46, 1.31], [0.04, 2.75, 4.53], [7.62, 1.26, 2.76], [2.36, 8.75, 4.61], [10.51, 5.88, 4.28], [9.19, 8.74, 6.53], [10.41, 0.64, 1.92], [5.64, 5.54, 4.87], [7.53, 9.85, 8.4], [1.91, 1.81, 2.85], [5.64, 0.48, 3.69], [6.85, 3.17, 6.25], [3.98, 6.97, 6.5], [7.26, 9.61, 3.55], [4.89, 0.39, 7.34], [1.05, 9.1, 6.53], [0.9, 2.71, 0.61], [4.37, 2.24, 9.19], [6.7, 7.61, 1.61], [8.12, 5.77, 5.78], [8.23, 7.58, 4.27], [10.33, 1.99, 9.17], [7.88, 7.0, 8.08], [10.3, 10.23, 8.41], [0.25, 9.77, 4.33], [0.36, 1.42, 6.46], [7.66, 4.41, 3.51], [1.51, 4.45, 3.32], [3.5, 4.36, 6.87], [6.51, 3.0, 1.19], [7.61, 0.61, 5.16], [4.18, 10.38, 9.81], [2.02, 0.25, 0.74], [5.68, 7.59, 9.35], [3.25, 6.6, 2.92], [4.19, 7.0, 0.68], [5.13, 8.03, 3.7], [10.62, 7.49, 8.41], [2.35, 0.84, 8.29], [2.63, 3.0, 5.16], [3.7, 5.9, 9.01], [1.65, 5.13, 5.6], [5.27, 3.15, 3.61], [10.63, 4.66, 9.72]], "Si": [[6.02, 4.52, 3.61], [4.8, 6.47, 10.05], [1.18, 1.36, 1.46], [3.91, 0.74, 8.63], [4.16, 5.72, 7.46], [10.42, 3.19, 10.29], [10.47, 8.81, 7.48], [1.55, 2.87, 3.97], [8.09, 2.92, 7.26]], "Zr": [[4.71, 3.17, 0.14], [7.66, 4.68, 1.18], [6.66, 10.58, 6.73]]}}, "density": {"method": "The volume that VASP's r²SCAN+rVV10 gave after the learned potential's quench.", "known_error": "It was 4% from the measured density (root mean square) in 45 oxide glasses and dense films.", "g_per_cm3": 2.85}, "thermal_conductivity": {"method": "Calculated by the harmonic theory of Allen and Feldman, in r²SCAN+rVV10 without spin, by our plane-wave PAW DFT code. That relaxed the cell's atoms again at its volume, to 0.003 eV/Å, and found its force constants by perturbation theory, at 500 eV and Γ. They were interpolated to 4×4×4 wavevectors, with the long-ranged forces of the Born charges. A mode's diffusivity sums its couplings to the others by the heat flux, and we gave that sum's delta function a Gaussian's standard deviation of 1.6 meV, which is four spacings of the lower half of the modes. The modes have Bose–Einstein statistics, and the structure is frozen at every temperature. Anharmonicity, the long free paths of sound waves, any electrons' heat and a film's interfaces are left out.", "known_error": "It usually reads low, and it failed its check on films. For about 55 bulk oxide glasses at room temperature, it gave a median 0.8 of the measured value, and 0.65 to 1.1 for eight in ten. About a quarter of those were measured as diffusivities, which we multiplied by our own heat capacities. For 19 oxide and nitride films the median was 0.8 too, but that range was 0.5 to 1.6, and it predicted the changes between one laboratory's films no better than assuming none. In–Zn and In–Ga–Zn oxides read 0.45 to 0.75, and no oxide of Hf or Zr could be checked. Other temperatures are nearly unchecked, and the cold values can be much lower still, as Si₃N₄'s was at 100 K.", "at_300_k_w_per_m_k": 0.901, "along_x_y_and_z_at_300_k_w_per_m_k": [0.81, 0.911, 0.983], "by_temperature_w_per_m_k": {"100 K": 0.416, "150 K": 0.599, "200 K": 0.732, "250 K": 0.83, "300 K": 0.901, "400 K": 0.996, "500 K": 1.05, "600 K": 1.09}}, "dielectric_response": {"method": "Perturbation theory in r²SCAN+rVV10 by our DFT code, on a shifted 2×2×2 mesh, with the ions' part from the harmonic modes at Γ. One soft mode can dominate that part in a cell.", "known_error": "These weren't themselves checked against measurements. In 356 oxide cells both constants were a median 2% above those of a method in VASP, whose static constant erred by about 25% against measured oxides. That one was 1.6 to 1.8 times too high for five of nine films with much La or Zr, and only 0.4 to 0.6 of the four highest measured constants, those of Nb₂O₅, SrTa₂O₆, LaLuO₃ and a bismuth borate.", "electronic_dielectric_constant": 2.62, "static_dielectric_constant": 6.87, "mean_born_charges_e": {"Al": 2.79, "B": 2.24, "O": -1.74, "Si": 3.2, "Zr": 4.23}}, "run_times": ["r²SCAN+rVV10 relaxation, perturbation theory with a field and Allen–Feldman sums in our DFT code (101 atoms): 401 s on 16 vCPUs (AMD EPYC)."]}